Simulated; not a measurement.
{"formula": "Rb2PdBr2Cl2", "space_group": "Pmm2", "property": "relaxed structure and formation energy", "method": {"name": "r²SCAN+rVV10", "program": "dft"}, "notes": ["A learned potential took the relaxation's first steps, and DFT finished it. No distortion of lower symmetry was looked for, except any that an order of spins or orbitals brings, so the crystal may be unstable against one.", "The hull is built from a list of measured and predicted phases of these elements, in the same method. Most of those were relaxed by a learned potential and then loosely by DFT, which in a few left the potential's cell as it was.", "In our tests the cohesive energies of 22 transition metals missed by 0.4 eV per atom on average, and a compound carries its elements' errors in proportion.", "A label such as Rb1 counts that element's sites, in the structure's order.", "The formation energy is relative to bcc Rb, fcc Pd (ferromagnetic in r²SCAN+rVV10, unlike the real metal; the moments lower that metal by about 10 meV per Pd atom), solid Br₂ and Cl₂ molecules.", "In our tests on compounds of Rh, Ir, Pd, Pt or Au with oxygen or a halogen, the gap in r²SCAN+rVV10 was typically 30 to 50% narrower than HSE06's, which may itself be too wide."], "structure": {"cell": {"a": 4.348, "b": 7.353, "c": 7.343}, "sites": [["Rb", "1a", 0, 0, 0], ["Rb", "1b", 0, 0.5, 0.459], ["Pd", "1c", 0.5, 0, 0.4817], ["Br", "2h", 0.5, 0.2353, 0.7164], ["Cl", "2h", 0.5, 0.2245, 0.2565]], "relaxed_in": "r²SCAN+rVV10", "before_relaxation": {"source": "a calculated one from the Open Quantum Materials Database", "space_group": "Pmm2", "cell": {"a": 4.502, "b": 7.516, "c": 7.511}, "sites": [["Rb", "1a", 0, 0, 0], ["Rb", "1b", 0, 0.5, 0.4628], ["Pd", "1c", 0.5, 0, 0.4797], ["Br", "2h", 0.5, 0.2313, 0.7112], ["Cl", "2h", 0.5, 0.2208, 0.2582]]}}, "values": {"formation_energy_eV_per_atom": -1.5, "energy_above_hull_meV_per_atom": 1, "cohesive_energy_eV_per_atom": 3.17, "band_gap_eV": 1.62, "gap_is_direct": false, "least_direct_gap_eV": 1.63, "density_g_per_cm3": 3.59, "volume_Å3_per_atom": 33.54, "magnetic_order": "none", "dimensions_of_bonding": 3, "is_polar": true, "nearest_neighbours_Å": {"Pd–Cl": 2.34, "Pd–Br": 2.44, "Rb–Cl": 3.32}, "neighbours": {"Rb1": "4 Cl at 3.32 Å and 4 Br at 3.47 Å [distorted RbCl₄Br₄ cube]", "Rb2": "4 Cl at 3.32 Å and 4 Br at 3.48 Å [distorted RbCl₄Br₄ cube]", "Pd": "2 Cl at 2.34 Å and 2 Br at 2.44 Å [PdCl₂Br₂ square]", "Br": "1 Pd at 2.44 Å and 4 Rb (2 at 3.47 and 2 at 3.48 Å)", "Cl": "1 Pd at 2.34 Å and 4 Rb at 3.32 Å"}, "lowest_mixture_of_other_formulas": [{"formula": "Rb6Pd3Br4Cl8", "space_group": "Amm2", "share_of_atoms": 0.75, "formation_energy_eV_per_atom": -1.556, "structure_is_by_analogy": true}, {"formula": "Rb2PdBr4", "space_group": "P4/mmm", "share_of_atoms": 0.25, "formation_energy_eV_per_atom": -1.334, "structure_is_by_analogy": true}], "energy_above_that_mixture_meV_per_atom": 1}, "notes_on_the_results": {"notes": ["Another structure of this formula, one from OQMD in space group Cmmm, lies 2 meV per atom below the crystal, which counts as a tie, and has nearly the same volume.", "No moments survive from a start with parallel spins.", "The band gap is indirect, from the zone-boundary point k = (0, 0, 0.5) to the zone-boundary point k = (0, 0.5, 0.5). The least direct gap lies at the zone-boundary point k = (0, 0.5, 0.5). Here k is in the reciprocal axes of the conventional cell."], "on_the_method": {"known_error": "On compounds with a large volume per atom in our tests, it missed measured formation enthalpies by 0.06 eV per atom and volumes by 1.7% on average. Its competing phases and elements may have used any of our builds. Put on one zero, their energies agreed within 0.13 meV per atom in nine of ten, but about one magnetic run in fifty ended in another state."}}, "run_times": {"relaxation_and_ground_state": ["The learned potential PET-MAD, first guess at the structure, which DFT may not use (7 atoms): 14 s on 4 vCPUs (Intel Xeon).", "r²SCAN+rVV10 single point, 2 runs (7 atoms): 14 s (45 k-points, spin-polarised) and 24 s (160 k-points) on 4 vCPUs (Intel Xeon).", "r²SCAN+rVV10 relaxation (7 atoms, 45 k-points, 5 steps): 16 s on 4 vCPUs (Intel Xeon).", "r²SCAN+rVV10 single point with band energies, 2 runs (7 atoms, 54 k-points): 12 s (bands at 11 k-points) and 27 s (bands at 68 k-points) on 4 vCPUs (Intel Xeon).", "Together these used 7.1 vCPU-minutes."]}}